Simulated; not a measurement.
{"property": "core-level binding energies and their shifts (XPS)", "surface": "bare monoclinic ZrO₂(-111)", "species": "AcOH (acetic acid), adsorbed whole. 2 of its O are each bonded to 1 Zr of the surface; 1 of its C is bonded to 1 O of the surface.", "structure_from": "r²SCAN+rVV10 in our DFT code relaxed it, after a search with a learned potential. It's the lowest structure found in which the adsorbate stays whole, but the search also met a lower product of a reaction. In that functional it lies at -1.61 eV from the clean slab and the free adsorbate.", "series": ["Core levels after adsorption of the carboxylic acids, RCOOH, on bare monoclinic ZrO₂(-111), changing the group R", "Core levels after adsorption of AcOH on bare oxides, changing the oxide", "Core levels after adsorption of AcOH on monoclinic ZrO₂(-111), changing how the surface is ended"], "slab": "The slab was cut from the bulk crystal, with 3 trilayers, of which the lowest is held. Its back is bare and relaxed. Here its cell has 74 O, 36 Zr, 2 C and 4 H in all, on 1.33 nm², which makes 0.75 of the added species per nm².", "definition": "A binding energy is the energy that takes one electron out of that atom's core shell, with the other electrons relaxed and the nuclei held, as in the main line of an X-ray photoelectron spectrum (XPS). It counts from the clean face's vacuum level, with the substrate's own lines held where they are on the clean face, as spectra are aligned in practice. A measured spectrum counts from the sample's Fermi level, and so lies several eV lower, so it's the distances between the lines here, the substrate's included, that compare with one. A shift is this line less the other, so that a positive one is a higher binding energy. Its initial-state part is the change in the depth of the shell's Kohn–Sham level without a hole, and its final-state part is the rest, which is negative where the hole is better screened. Satellites, multiplets and vibrations are left out.", "method": "Plane-wave PAW DFT in VASP 6.6.1, in r²SCAN, HSE06 and PBEsol, all on that one structure, with a cutoff of 450 eV, real-space projectors, Gaussian smearing of 0.05 eV, the Γ point, and the Coulomb kernel cut off across the vacuum. The PAW files are O, Zr_sv, C and H. Each energy is the difference of two self-consistent total energies, with and without the hole (ΔSCF). The hole is spherical and has no spin, and the rest of the core is frozen. The runs have no spin. The electron leaves the slab. Our own classical correction turns the thin slab, with a hole in every cell, into a thick solid with one hole. It treats the hole as a charge in a layered dielectric (after Komsa and Pasquarello, Phys. Rev. Lett. 110, 095505, 2013), whose permittivity is the slab's own answer to a field in r²SCAN. With a hole the bands' fillings are held, with few or no empty bands, so VASP's warnings of too few bands and of their order are expected. The energy is minimised until a step gains under 3 meV, or for at most 16 steps (twice, if those still gain over 30), in PBEsol from the ground state's orbitals, and then in each other functional from the last one's. That aims at the state which grows out of the ground state, though where the hole pulls an empty level down, electrons can drift into it. Charges are Bader's, from critic2, and count the hole's own. They're only a rough guide to a shift, since a hole makes its atom's basin swell, and the border between two atoms of one element moves easily. So a species' gain of Bader electrons overstates what the hole draws from the slab, most of all where its atom is bonded to the surface. A bond here is a distance within about 0.4 Å of the sum of two covalent radii.", "scale": "The calculation gives only differences, so each functional is made to match one measured line of each element, which no shift depends on: O 1s at 539.9 eV in H2O gas (as given by Ozaki et al., 2016); C 1s at 290.84 eV in CH4 gas (as given by Wang and Chong, 2025); Zr 3d5/2 at 178.8 eV from the Fermi level in zirconium (as given by the X-Ray Data Booklet), with HSE06 made to match r²SCAN on ZrCl4 gas instead. ", "known_errors": "Our lab check was on OH, water and small molecules on oxides, half of them on TiO₂. r²SCAN missed 14 measured shifts between two lines of one element in one sample by 0.30 eV on average, or 11% of their mean size (HSE06 by 0.31 eV and PBEsol by 0.29 eV), and by 1.1 at most, and had the right sign in 14 of the 14 of 0.2 eV or more. It missed 4 distances between lines of unlike elements by 0.34 eV on average, or 0.16% (HSE06 by 0.26 eV and PBEsol by 0.53 eV), and by 0.5 at most. That met our own marks. It had no case like this one, with such a species on this sort of substrate, so these values' errors may be larger. A transition metal's own line in a compound is less sure: r²SCAN missed 6 measured shifts of Ti, Cr, Fe and Co between gases by 0.45 eV on average, or 18% (HSE06 by 0.30 eV). The scale of Zr is set in a metallic crystal, and carries over to other materials less well. On such scales r²SCAN's binding energies of gases were off from measurements by -0.1 to +0.1 eV for Sn, -1.2 to -0.3 eV for Ti, -1.1 to -0.3 eV for Cr, +0.3 to +0.4 eV for Fe and +0.2 to +0.9 eV for Co (at most 0.3%), and no other element was tested. A distance between such a line and another element's has that error too, and shifts between like compounds should be surer. On the molecules by which we chose the PAW files, r²SCAN's shifts differed on average from those of all-electron PySCF, whose whole core relaxes, by 0.03 eV for O (2%; 8 molecules; 0.05 eV in the final-state part alone), 0.05 eV for C (1%; 10 molecules; 0.03 eV in the final-state part alone) and 0.05 eV for Zr (2%; 4 molecules; 0.05 eV in the final-state part alone). In tests on a few insulators and semiconductors, a line moved by 0.03 eV on average and 0.16 at most with the holes twice as far apart, at the same coverage (21 holes, in PBEsol); by 0.03 eV on average and 0.10 at most with a thicker slab (9 holes, in PBEsol); by 0.01 eV on average and 0.08 at most with a finer k-mesh (15 holes, in PBEsol); by 0.03 eV on average and 0.13 at most with a cutoff of 600 eV and exact projectors (9 holes, in r²SCAN). Between our thin slabs of one compound, the distance of the substrate's own lines from each other varies by up to about 0.4 eV (0.7 in SrTiO₃). No shift of a surface species from a free molecule was checked against measurements, and such a one also has the error of the face's vacuum level. The lines are for this coverage, and include the field of the species in the other cells. In three PBEsol tests outside metals, a quarter of the coverage moved a line by 0.14 to 0.37 eV, or 14 to 27% of the species' change to the vacuum level. A line also depends on its structure: bonds 0.02 Å shorter moved one molecule's Hf 4f by 0.22 eV.", "substrate": {"about": "Its own lines are of a hole on one atom near the clean slab's middle, which is only 4 Å under its outermost atoms, moved by their initial-state shifts to the mean of that element's atoms there.", "binding_energy_eV": {"Zr 3d5/2": {"r²SCAN": 186.73, "HSE06": 186.76, "PBEsol": 186.43}, "O 1s": {"r²SCAN": 535.15, "HSE06": 535.18, "PBEsol": 535.34}}, "standard_deviation_of_those_atoms'_levels_in_r²SCAN_eV": {"Zr": 0.09, "O": 0.29}, "electronic_permittivity_in_the_slab's_middle_in_r²SCAN": 4.9, "change_of_the_vacuum_level_from_the_clean_face's_in_r²SCAN_eV": -0.24}, "lines": [{"line": "O 1s", "atom": "O1", "which_is": "O in AcOH, bonded to C, and to Zr of the surface", "atoms_like_it_with_itself": 1, "bond_lengths_ang": {"C": [1.34], "surface Zr": [2.09]}, "height_over_the_clean_face's_outermost_heavy_atom_ang": 0.8, "binding_energy_eV": {"r²SCAN": 536.33, "HSE06": 536.33, "PBEsol": 536.43}, "shifts": [{"from": "the substrate's own line", "eV": {"r²SCAN": 1.18, "HSE06": 1.15, "PBEsol": 1.09}, "initial-state_part_in_r²SCAN_eV": 0.09, "final-state_part_in_r²SCAN_eV": 1.09}, {"from": "free AcOH's O bonded to C", "eV": {"HSE06": -1.87, "PBEsol": -1.83}, "initial-state_part_in_r²SCAN_eV": 0.22, "final-state_part_in_r²SCAN_eV": -2.07}], "in_r²SCAN": {"bader_charge_without_and_with_the_hole_e": [-1.26, -0.72], "species'_gain_of_bader_electrons_with_the_hole": 0.32, "correction_for_the_hole's_images_already_included_eV": 2.37}}, {"line": "C 1s", "atom": "C2", "which_is": "C in AcOH, bonded to 2 O and C, and to O of the surface", "atoms_like_it_with_itself": 1, "bond_lengths_ang": {"O": [1.34, 1.49], "C": [1.51], "surface O": [1.43]}, "height_over_the_clean_face's_outermost_heavy_atom_ang": 0.9, "binding_energy_eV": {"r²SCAN": 294.45, "HSE06": 294.65, "PBEsol": 294.39}, "shifts": [{"from": "free AcOH's C bonded to 2 O and C", "eV": {"r²SCAN": -0.81, "HSE06": -0.83, "PBEsol": -0.78}, "initial-state_part_in_r²SCAN_eV": 1.33, "final-state_part_in_r²SCAN_eV": -2.14}], "in_r²SCAN": {"bader_charge_without_and_with_the_hole_e": [1.57, 0.39], "species'_gain_of_bader_electrons_with_the_hole": 0.69, "correction_for_the_hole's_images_already_included_eV": 2.42}}, {"line": "O 1s", "atom": "O3", "which_is": "O in AcOH, bonded to H and C, and to Zr of the surface", "atoms_like_it_with_itself": 1, "bond_lengths_ang": {"H": [0.97], "C": [1.49], "surface Zr": [2.28]}, "height_over_the_clean_face's_outermost_heavy_atom_ang": 1.2, "binding_energy_eV": {"r²SCAN": 538.39, "HSE06": 538.43, "PBEsol": 538.42}, "shifts": [{"from": "the substrate's own line", "eV": {"r²SCAN": 3.24, "HSE06": 3.25, "PBEsol": 3.08}, "initial-state_part_in_r²SCAN_eV": 1.75, "final-state_part_in_r²SCAN_eV": 1.49}, {"from": "free AcOH's O bonded to H and C", "eV": {"r²SCAN": -1.74, "HSE06": -1.71, "PBEsol": -1.72}, "initial-state_part_in_r²SCAN_eV": 0.27, "final-state_part_in_r²SCAN_eV": -2.01}], "in_r²SCAN": {"bader_charge_without_and_with_the_hole_e": [-1.17, null], "species'_gain_of_bader_electrons_with_the_hole": 0.28, "correction_for_the_hole's_images_already_included_eV": 2.44}}, {"line": "C 1s", "atom": "C4", "which_is": "C in AcOH, bonded to 3 H and C", "atoms_like_it_with_itself": 1, "bond_lengths_ang": {"H": [1.09, 1.09, 1.09], "C": [1.51]}, "height_over_the_clean_face's_outermost_heavy_atom_ang": 2.0, "binding_energy_eV": {"r²SCAN": 290.24, "HSE06": 290.27, "PBEsol": 290.22}, "shifts": [{"from": "free AcOH's C bonded to 3 H and C", "eV": {"r²SCAN": -1.33, "HSE06": -1.34, "PBEsol": -1.34}, "initial-state_part_in_r²SCAN_eV": 0.08, "final-state_part_in_r²SCAN_eV": -1.41}], "in_r²SCAN": {"bader_charge_without_and_with_the_hole_e": [-0.05, -1.12], "species'_gain_of_bader_electrons_with_the_hole": 0.22, "correction_for_the_hole's_images_already_included_eV": 2.62}}, {"line": "Zr 3d5/2", "atom": "Zr5", "which_is": "surface Zr bonded to 6 O, and to O of the species", "atoms_like_it_with_itself": 2, "bond_lengths_ang": {"O": [1.99, 2.04, 2.05, 2.27, 2.28, 2.46], "species O": [2.28]}, "height_over_the_clean_face's_outermost_heavy_atom_ang": -0.8, "binding_energy_eV": {"r²SCAN": 186.64, "HSE06": 186.67, "PBEsol": 186.34}, "shifts": [{"from": "the substrate's own line", "eV": {"r²SCAN": -0.09, "HSE06": -0.09, "PBEsol": -0.09}, "initial-state_part_in_r²SCAN_eV": -0.27, "final-state_part_in_r²SCAN_eV": 0.18}], "in_r²SCAN": {"bader_charge_without_and_with_the_hole_e": [2.64, 2.7], "range_of_the_like_atoms'_initial-state_shifts_from_this_one_eV": [0.0, 0.12], "correction_for_the_hole's_images_already_included_eV": 2.17}}, {"line": "O 1s", "atom": "O6", "which_is": "surface O bonded to 3 Zr, and to C of the species", "atoms_like_it_with_itself": 1, "bond_lengths_ang": {"Zr": [2.24, 2.43, 2.46], "species C": [1.43]}, "height_over_the_clean_face's_outermost_heavy_atom_ang": -0.4, "binding_energy_eV": {"r²SCAN": 536.69, "HSE06": 536.74, "PBEsol": 536.8}, "shifts": [{"from": "the substrate's own line", "eV": {"r²SCAN": 1.54, "HSE06": 1.56, "PBEsol": 1.46}, "initial-state_part_in_r²SCAN_eV": 0.79, "final-state_part_in_r²SCAN_eV": 0.75}], "in_r²SCAN": {"bader_charge_without_and_with_the_hole_e": [-1.29, -0.77], "correction_for_the_hole's_images_already_included_eV": 2.3}}], "agreement_of_the_functionals": {"shifts_whose_sign_they_agree_on": 7, "shifts_whose_sign_they_disagree_on": 0, "other_shifts_within_0.1_eV_of_zero_in_one_or_more": 1, "their_mean_span": "0.06 eV, or 4% of the shifts' mean size"}, "clean_face's_top_atoms'_binding_energies_in_r²SCAN_eV": ["O bonded to 2 Zr, 0.0 Å deep: 534.21", "Zr bonded to 6 O, 1.4 Å deep: 186.75", "O bonded to 3 Zr, 0.4 Å deep: 534.88", "Zr bonded to 7 O, 1.4 Å deep: 186.50", "O bonded to 4 Zr, 2.1 Å deep: 535.05", "O bonded to 3 Zr, 0.9 Å deep: 534.73", "O bonded to 3 Zr, 2.5 Å deep: 534.99"], "structure": {"about": "In Å, with z along the outward normal. The atoms with lines are numbered, and the rest of the species and the slab's nearest atoms follow.", "cell_ang": [[11.97, 0.0, 0.0], [-4.981, 11.115, 0.0], [0.0, 0.0, 22.0]], "atoms": ["O1 0.00 0.00 0.00", "C2 1.31 -0.21 0.14", "O3 1.96 1.11 0.40", "C4 1.72 -1.18 1.22", "Zr5 2.97 1.57 -1.59", "O6 1.87 -0.57 -1.13", "H 2.81 -1.24 1.27", "H 1.28 -2.16 0.99", "H 1.33 -0.85 2.18", "H 1.25 1.71 0.66", "O 4.52 0.65 -0.76", "O 4.21 3.19 -1.72", "O 3.79 0.62 -3.21", "Zr -0.30 -0.02 -2.07", "Zr 2.34 -2.61 -1.93", "O 1.76 3.46 -1.21", "O 1.03 1.49 -2.79", "O 0.28 -2.00 -2.66", "O 4.34 -1.96 -1.82", "O 1.09 -4.09 -1.19", "O -2.23 -0.56 -1.90", "O -1.42 1.81 -2.01", "Zr 5.50 -0.26 -2.19", "Zr 2.95 4.97 -1.93"]}, "run_times": ["the ground state of a slab in VASP, in PBEsol and then r²SCAN and then HSE06, with its answer to a field (116 atoms): 3,024 s on 16 vCPUs (AMD EPYC).", "a core hole of a slab in VASP, in PBEsol and then r²SCAN and then HSE06, 6 runs (116 atoms): 1,390 to 2,597 s each on 16 vCPUs (AMD EPYC)."]}